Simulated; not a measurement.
{"material": "amorphous In₇₀Sn₁₈W₁₂ oxide", "family": "amorphous oxide semiconductors", "design": {"base": "In", "second": "W", "second_percent": 12, "third": "Sn", "third_percent": 18, "fourth": null, "fourth_percent": 0}, "nominal_atomic_percent": {"In": 25.27, "O": 63.9, "Sn": 6.5, "W": 4.33}, "method": "The learned potential PET-MAD-S 1.6 cooled 6 melts of about 102 atoms (starting temperature 3000 to 3400 K) at 69 to 200 K/ps, with its pressure corrected to DFT's, to 45% of their starting temperature, and then to 300 K in a few ps. r²SCAN+rVV10 then relaxed each glass's atoms and volume at 0 K. Springs kept the hot anions from pairing. So fast a quench leaves more disorder than a real glass has, and the composition may really crystallise or unmix. VASP then calculated the cells in r²SCAN+rVV10 at one k-point, without spin. A cell counts as relaxed if no force is over 0.15 eV/Å. A learned potential proposes how the ions follow a strain or a field, and directions in which it slides are pinned. That can leave one cell's modulus a fifth too high. The moduli are Voigt's averages, an upper bound. Neighbours are counted within 1.32 times the cation's usual distance to its three nearest anions, and their means are over the cations. The mean bond length averages each kind of bond's median. The formation energy is from the elements' crystals and molecules, whose runs had their own cutoff and k-meshes, with no correction. The electrons' responses are plain r²SCAN's. ε∞ is from our DFT code, by perturbation theory on a 3×3×3 mesh, with the cells as VASP had relaxed them. The ions' part of κ is VASP's, with Born charges from a finite field at one k-point. The spectrum is VASP's, of independent electrons on a 3×3×3 mesh, with the empty bands raised by HSE06's shift. Tauc's line is fitted where α is 30,000 to 200,000 per cm, and no gap is given where it ends well below the cells' lowest transitions. The index is at 633 nm, from our DFT code's ε∞, with that spectrum's dispersion.", "check_against_measurements": {"summary": "Against measurements on dense films and bulk glasses of oxides and oxynitrides, this method's mean error, and its root-mean-square error in a change, were: density 1% low and 5% (45 cases); Young's modulus 18% low and 21% (29 cases); index 1% high and 3% (34 cases); dielectric constant κ 3% low and 37% (76 cases); Tauc gap 13% low and 23% (31 cases, and 1 with no value). Over amorphous materials of all sorts, they were 1% high and 2% for 50 bond lengths, and 1% high and 13% for 53 coordination numbers. No formation energy or thermal conductivity was compared. Those cases had ε∞ from VASP's finite field at one k-point, so the index and κ with our DFT code's ε∞ haven't been compared with measurements.", "properties": {"density": {"bar": "met", "least_change_taken_as_resolved": "12%"}, "Young's modulus": {"bar": "missed, with an error in a change of 21% (23% among films), against a bar of 11% and 64% for predicting no change", "least_change_taken_as_resolved": "26%"}, "refractive index": {"bar": "missed, with an error in a change of 4.1% among films, against a bar of 3.5% and 19% for predicting no change", "least_change_taken_as_resolved": "7%"}, "dielectric constant κ": {"bar": "missed, with an error in a change of 37% (45% among films), against a bar of 15% and 90% for predicting no change", "least_change_taken_as_resolved": "57%"}, "mean bond length": {"bar": "missed, with an error in a change of 2.7% among films, against a bar of 2% and 22% for predicting no change", "least_change_taken_as_resolved": "4%"}, "mean coordination number": {"bar": "missed, with an error in a change of 13% (15% among films), against a bar of 10% and 69% for predicting no change", "least_change_taken_as_resolved": "17%"}}}, "density_g_per_cm3": {"mean": 7.017, "standard_error": 0.114, "cells": 6}, "youngs_modulus_gpa": {"mean": 107.907, "standard_error": 4.042, "cells": 6}, "refractive_index": {"mean": 2.195, "standard_error": 0.023, "cells": 4}, "static_dielectric_constant": {"mean": 19.58, "standard_error": 1.537, "cells": 4}, "tauc_gap_ev": {"mean": 2.979, "standard_error": 0.09, "cells": 4}, "mean_coordination": {"mean": 5.823, "standard_error": 0.088, "cells": 6}, "mean_bond_length_angstrom": {"mean": 2.117, "standard_error": 0.005, "cells": 6}, "formation_energy_ev_per_atom": {"mean": -1.865, "standard_error": 0.009, "cells": 6}, "reuss_lower_bound_on_youngs_modulus_gpa": 100.314, "neighbours": {"In": {"O": {"number": 5.851, "median_distance_angstrom": 2.168}}, "O": {"In": {"number": 2.316, "median_distance_angstrom": 2.168}, "Sn": {"number": 0.604, "median_distance_angstrom": 2.063}, "W": {"number": 0.373, "median_distance_angstrom": 1.885}}, "Sn": {"O": {"number": 5.875, "median_distance_angstrom": 2.063}}, "W": {"O": {"number": 5.577, "median_distance_angstrom": 1.885}}}, "spectrum": {"note": "Near and below the gap it includes the defect states that so fast a quench leaves.", "photon_energy_ev": [2.0, 2.5, 3.0, 3.5, 4.0, 4.5, 5.0, 5.5, 6.0], "epsilon_2": [0.0, 0.001, 0.064, 0.364, 0.869, 1.625, 2.59, 3.25, 3.418]}, "notes_on_the_results": {"remarks": ["1 of the 6 melts showed Bragg peaks at first, and ended amorphous only when cooled again, faster.", "HSE06's highest filled and lowest empty levels at Γ, which may be a defect's, lie 2.63, 2.93, 2.30, 2.84 eV apart in the cells. It puts the six levels on each side of the gap 1.05 eV further apart, on average, than r²SCAN does.", "Tauc's line is fitted to the cells' mean r²SCAN spectrum of independent electrons, raised by that much, where α is 30,000 to 200,000 cm⁻¹. α first reaches 10,000 cm⁻¹ at 3.15 eV and 100,000 cm⁻¹ at 4.25 eV.", "The cells' own indices are 2.173, 2.149, 2.202, 2.254, and those cells' mean density is 7.129 g/cm³."]}, "run_times": ["melt and quench on the learned potential PET-MAD-S 1.6, 6 runs (98 to 103 atoms): 5,895 to 16,705 s each on 4 vCPUs (AMD EPYC, Intel Xeon).", "r²SCAN response to a field in our DFT code, 4 runs (98 to 103 atoms): 28 to 33 s each on one H100."]}